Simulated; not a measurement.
{"subject": "Segregation of P in place of W to the (211) twin boundary of WSi2 (C11b)", "series": ["Guests in place of W at the (211) twin boundary of WSi2 (C11b), in which the guest changes", "P in place of W at the grain boundaries of WSi2 (C11b), in which the boundary changes"], "method": "Plane-wave PAW r²SCAN, at a cutoff of 330 eV, with no spin–orbit coupling, zero-point energy or entropy. The periodic cell has 162 sites and one guest for every 0.85 nm² of the boundary, 8.4 Å from its images. Its size is fixed, and its second boundary, whose atoms are held, is 12.9 Å away. The learned potential PET-MAD proposed forms at the boundary from 29 starts. r²SCAN relaxed 4 of those forms, mostly the likeliest to be lowest. The perfect crystal, in a cell of 81 sites, was searched likewise. Throughout, the perfect crystal included, the guest replaces one W atom. It may prefer another sort of site, which isn't compared here. A guest beside a vacancy wasn't tried, and a large one may lie lower there. Relaxations ran to 0.015 eV/Å, looser than the program's default, on 4 k-points with a Gaussian smearing of 0.25 eV. Each energy is a single point on 27 k-points, at a smearing of 0.15 eV, with a search for lower electronic states, extrapolated to no smearing. In those the program solves a few k-points and interpolates to the rest, which isn't its default, and the search's trials take a coarser mesh. The other cells' meshes are about as dense. The other methods are such single points on r²SCAN's lowest structures, scaled to their own volume of WSi2: PBEsol (330 eV, lengths × 0.9988) and RPBE (330 eV, lengths × 1.011). Neighbours are an element's atoms up to 1.25 times as far as its nearest. A segregation energy is a form's energy less that of the guest's lowest form in the perfect crystal, so a negative one means that the boundary binds it. The perfect crystal's lowest form was also relaxed in r²SCAN in a cell of 432 sites. That changes its lowest energy by -0.07 eV in r²SCAN, -0.03 eV in PBEsol and -0.03 eV in RPBE, and the segregation energies count from there. Whether the guest would dissolve or precipitate isn't tested.", "known_errors": "In our tests on 6 cases in conducting compounds, twice the area moved the lowest segregation energy by 0.03 eV on average (3% of the mean size, and at most 0.05 eV), and the change in the work of separation by 0.02 eV on average (2% of the mean size, and at most 0.03 eV). Harder searches on other potentials found a form over 0.05 eV lower, in the bulk or at the boundary, in 1 of 20 random cases, and on the faces in 1 of 20. The wider cells were of NiAl, RuAl and TiN, the searches were in those, ZrN and TaN, and neither had a silicide or an antisite. In MoSi2 and WSi2 a defect's energy can converge slowly with the cell's size. So a weak binding's sign may differ at a lower coverage. ", "lab_check": "Too few measurements could be compared to pass or fail our segregation energies in conducting compounds. Against the only one, a loosely measured free energy in NiAl, r²SCAN bound the guest too strongly, by 438% of the measured size.", "clean_boundary": {"method": "r²SCAN", "crystal": "C11b", "disorientation_deg": 42.16, "energy_J_m2": 1.596, "excess_volume_A": 0.22, "work_of_separation_J_m2": 3.33, "roomiest_hole_radius_A": 2.23, "roomiest_hole_radius_in_the_bulk_A": 1.74, "repeat_in_coincidence_cells": 1, "found_by": "A search of 1,173 trials on interatomic potentials, ranked by the learned PET-MAD, varied the grains' slide, the boundary's number of atoms and its repeat, at the crystal's composition. r²SCAN relaxed the lowest candidates, and this is the lowest of those that ended soundly, or the simplest that ties with it."}, "in_the_perfect_crystal": [{"form": "in place of W", "r²SCAN": {"site_without_the_guest": {"neighbours": "10 Si at a mean 2.61 Å and 4 W at a mean 3.21 Å", "Voronoi_volume_A3": 13.4}, "guest_off_that_site_A": 0.71, "guest_to_neighbours_A": {"Si": [2.26, 2.26, 2.3, 2.66, 2.66], "W": [2.71, 3.34, 3.34]}, "guest_Voronoi_volume_A3": 13.7, "largest_move_of_the_host_A": 0.16, "guest_Bader_charge_e": -1.43}}], "at_the_boundary": [{"form": "in place of W, 0.8 Å from the plane", "such_places_per_nm2": 7.02, "r²SCAN": {"site_without_the_guest": {"neighbours": "9 Si at a mean 2.59 Å and 4 W at a mean 3.21 Å", "Voronoi_volume_A3": 14.1}, "guest_off_that_site_A": 1.05, "guest_to_neighbours_A": {"Si": [2.22, 2.36, 2.44, 2.47], "W": [2.54]}, "guest_Voronoi_volume_A3": 15.1, "largest_move_of_the_host_A": 0.68, "guest_Bader_charge_e": -1.22, "segregation_energy_eV": -2.5}}, {"form": "in place of W, 0.5 Å from the plane (the roomiest site)", "such_places_per_nm2": 3.51, "r²SCAN": {"site_without_the_guest": {"neighbours": "10 Si at a mean 2.65 Å and 4 W at a mean 3.30 Å", "Voronoi_volume_A3": 14.5}, "guest_off_that_site_A": 0.9, "guest_to_neighbours_A": {"Si": [2.25, 2.3, 2.31, 2.41, 2.46, 2.76], "W": [2.55]}, "guest_Voronoi_volume_A3": 13.1, "largest_move_of_the_host_A": 0.96, "guest_Bader_charge_e": -1.53, "segregation_energy_eV": -2.01}}, {"form": "in place of W, 3.0 Å from the plane (the tightest site)", "such_places_per_nm2": 7.02, "r²SCAN": {"site_without_the_guest": {"neighbours": "9 Si at a mean 2.59 Å and 4 W at a mean 3.22 Å", "Voronoi_volume_A3": 13.8}, "guest_off_that_site_A": 0.81, "guest_to_neighbours_A": {"Si": [2.25, 2.27, 2.27, 2.37, 2.76, 2.78], "W": [2.63]}, "guest_Voronoi_volume_A3": 13.4, "largest_move_of_the_host_A": 0.77, "guest_Bader_charge_e": -1.72, "segregation_energy_eV": -1.12}}], "lowest_form": {"segregation_energy_eV": {"r²SCAN": -2.5, "PBEsol": -2.24, "RPBE": -2.15}, "agreement": "The methods agree on the sign. In r²SCAN, PBEsol and RPBE the boundary binds the guest. They span 0.35 eV, or 14% of the largest."}, "cohesion": {"method": "The cell is parted at the weakest cut that was found for the clean boundary (others may be as weak) by 13 Å of vacuum, with a dipole correction, and relaxed. The change in the work of separation is the guest's energy on the faces less that in its lowest form at the boundary (Rice and Wang's measure), so a positive one strengthens it and a negative one embrittles it. This is ideal brittle parting, with no plasticity, and it matters only as far as the guest gathers there. r²SCAN relaxed 5 of the potential's forms on the faces.", "lab_check": "Too few measurements could be compared to pass or fail our changes to cohesion in conducting compounds. r²SCAN had the right sign for 0 of 2 guests that mechanical tests find to strengthen NiAl's boundaries, or for 2 of 2 with the guest left where the cut finds it. No other compound was checked.", "with_the_guest_in_its_lowest_form_on_or_just_under_either_face": {"form": "0.4 Å beyond the outermost plane of a face that ends in Si, with one W site left empty 3.1 Å away", "r²SCAN": {"site_without_the_guest": {"neighbours": "7 Si at a mean 2.55 Å and 2 W at a mean 3.13 Å"}, "guest_off_that_site_A": 3.11, "guest_to_neighbours_A": {"Si": [2.23, 2.27, 2.48], "W": [2.71]}, "largest_move_of_the_host_A": 0.51, "guest_Bader_charge_e": -1.3, "change_in_work_function_eV": 0.07, "segregation_energy_eV": -5.69}, "change_in_work_of_separation_eV_per_guest": {"r²SCAN": -3.19, "PBEsol": -2.91, "RPBE": -2.96}, "at_this_coverage": {"r²SCAN": {"J_m2": -0.6, "percent_of_the_clean_work": -18.0}}, "agreement": "The methods agree on the sign. In r²SCAN, PBEsol and RPBE it lowers the work of separation of the boundary. They span 0.28 eV, or 9% of the largest."}, "with_the_guest_left_where_that_cut_finds_it": {"form": "0.3 Å beyond the outermost plane of a face that ends in Si, with one W site left empty 1.9 Å away", "r²SCAN": {"site_without_the_guest": {"neighbours": "7 Si at a mean 2.55 Å and 2 W at a mean 3.13 Å"}, "guest_off_that_site_A": 1.94, "guest_to_neighbours_A": {"Si": [2.28, 2.4, 2.82], "W": [2.59]}, "largest_move_of_the_host_A": 0.16, "guest_Bader_charge_e": -0.89, "change_in_work_function_eV": 0.01, "segregation_energy_eV": -5.13}, "change_in_work_of_separation_eV_per_guest": {"r²SCAN": -2.63, "PBEsol": -2.48, "RPBE": -2.32}, "at_this_coverage": {"r²SCAN": {"J_m2": -0.49, "percent_of_the_clean_work": -14.8}}, "agreement": "The methods agree on the sign. In r²SCAN, PBEsol and RPBE it lowers the work of this parting, which isn't the easiest. They span 0.31 eV, or 12% of the largest."}}, "structure": {"about": "The lowest form at the boundary, relaxed in r²SCAN, in Å, from the guest outwards. The boundary is normal to z.", "cell": [[9.336, 3.967, 0.0], [-2.873, 7.935, 0.0], [0.0, 0.0, 25.862]], "atoms": "P 0.00 0.00 0.00; Si 1.55 -0.82 1.36; Si -0.48 -2.29 -0.36; Si 1.69 1.70 -0.43; Si -1.51 1.88 0.57; W -0.69 0.36 2.41; Si 0.24 -1.19 -2.68; Si 1.50 1.78 1.92; Si -0.63 -2.21 2.02; Si -2.73 -0.93 -1.24; W 2.40 0.16 -2.27; Si -0.58 3.04 -1.25; Si 0.20 1.26 -3.10; Si -2.68 1.56 -1.66; Si 2.32 -2.38 -1.67; W -3.62 0.59 0.80; W 1.54 -3.42 0.82; W 3.73 0.54 0.77; W -1.95 -0.09 -3.55; Si -0.64 2.93 2.74; Si -2.80 -1.00 2.79; Si 3.58 -1.97 0.71; Si -3.68 -1.90 0.76; W 2.26 0.11 3.69; W 0.20 -3.76 -2.21; Si 0.12 -1.28 4.24; Si 2.38 2.72 -2.67; W -2.67 -3.56 -0.80; Si -1.97 -2.65 -3.09; Si -2.80 1.54 3.22; W 1.63 4.31 -0.82; Si 2.26 -2.47 3.27; Si 4.51 -0.98 -1.24; Si 3.40 3.27 0.80; Si -0.87 -4.65 0.91; Si 0.11 1.27 4.67; Si 4.49 1.58 -1.67; W -2.77 -3.60 2.36; W 0.91 -0.37 -5.04; Si -1.96 2.46 -4.07; W 1.53 4.32 2.36; W 0.19 3.86 -3.57; W -4.83 0.17 -2.21; Si 4.44 -1.02 2.77; Si 3.07 -1.53 -4.09; W 0.13 -3.84 3.74; Si 0.90 -2.92 -4.51; Si 2.29 2.69 4.19; W -2.04 -0.13 5.14; Si 3.06 1.03 -4.53; Si 4.39 1.53 3.21; Si -2.05 -2.70 4.65; Si -5.54 1.79 -0.46; Si -1.24 -1.76 -5.47; Si 0.91 2.20 -5.45; Si -4.12 -1.51 -4.07; Si -1.24 0.78 -5.93; Si -1.92 -5.19 -2.65; W -4.91 0.13 3.75; Si -4.13 1.04 -4.50; Si -5.62 1.75 2.00; W 5.22 -0.10 -3.57; W 0.13 3.83 5.13; Si -2.03 2.43 5.62; Si 2.35 5.26 -3.10; Si 3.00 -1.54 5.62; W 0.85 -0.39 6.55; W -1.25 -4.33 -5.00; Si 0.84 -2.97 6.06; Si 3.00 1.00 6.07; W 3.06 3.61 -5.02; Si -2.02 -5.24 4.21; Si -4.18 -1.54 5.62; W -3.39 -0.62 -6.38; W 5.13 -0.13 5.12; W -1.25 3.34 -6.40; Si 2.27 5.23 4.65; Si -1.31 -1.79 7.02; Si 1.63 -2.02 -6.91; Si 0.85 2.18 7.02; Si -4.19 1.00 6.05; W 3.78 -0.63 -6.40; Si 1.61 0.52 -7.34; Si -3.41 -3.19 -5.93; Si -1.31 0.75 7.48; Si 0.90 4.74 -5.94; W -0.54 -0.90 -7.83; Si -3.40 1.95 -6.89; W -1.31 -4.36 6.55; W 3.00 3.57 6.54; Si 3.78 1.95 -6.90; Si -0.54 -3.45 -7.33; Si 5.93 -1.76 -5.47; Si -0.54 1.67 -8.30; W 1.61 3.07 -7.83; W -3.45 -0.65 7.94; W -1.30 3.32 7.94; W 3.73 -0.65 7.94; Si 1.58 -2.05 8.45; Si -3.46 -3.22 7.48; Si 0.85 4.72 7.48; Si -2.69 -2.29 -8.30; Si 1.57 0.50 8.87; Si -2.72 0.24 -8.74; Si -5.57 0.52 -7.32; Si -3.45 1.92 8.44; Si 5.88 -1.79 7.02; W -0.57 -0.91 9.36; Si 3.74 1.92 8.44; Si -0.58 -3.47 8.87; W 2.32 -1.15 -9.21; W -2.69 -4.86 -7.82; Si 4.49 -2.29 -8.30; Si -0.57 4.21 -8.74; Si 4.46 0.24 -8.74; W 1.58 3.06 9.37; W -2.71 2.81 -9.21; Si -0.57 1.66 9.85; Si 0.20 -2.56 -9.72; Si 2.36 1.40 -9.72; Si 0.18 -0.03 -10.17; Si -2.72 -2.31 9.85; W -4.86 -1.15 -9.21; Si 3.73 4.47 8.87; Si -2.75 0.23 10.28; W -1.98 -1.39 -10.59; W 0.18 2.57 -10.59; W -2.73 -4.88 9.36; Si -4.82 1.40 -9.72; W 2.29 -1.17 10.75; Si 4.46 -2.31 9.85; Si -1.98 -3.99 -10.17; Si -0.59 4.20 10.28; Si 2.33 3.94 -10.17; Si -2.01 1.18 -10.95; Si 4.43 0.23 10.28; W -2.73 2.80 10.75; Si 0.19 -2.57 11.26; Si 2.34 1.40 11.26; Si 3.02 -2.78 -10.95; Si 0.18 -0.03 11.71; W -4.89 -1.17 10.75; W 5.20 -1.39 -10.59; Si -4.16 -2.78 -10.95; Si 1.14 0.91 -12.16; W 0.96 -1.59 -12.16; Si -4.84 1.40 11.26; W -1.98 -1.39 12.13; W 0.18 2.57 12.13; Si -1.98 -3.99 11.71; Si 2.33 3.94 11.71; Si -1.02 -3.06 -12.16; Si 3.37 -0.36 -12.16; Si -2.01 1.18 12.49; Si -3.81 -0.36 -12.16; W 3.12 2.38 -12.16; Si -1.66 3.60 -12.16; W -4.06 2.38 -12.16; Si 3.02 -2.78 12.49; W 5.20 -1.39 12.13; Si -4.16 -2.78 12.49; Si 3.29 4.87 -12.16"}, "run_times": ["relaxations with the learned potential PET-MAD, which propose the guest's sites, 3 runs (81 to 162 atoms): 84 to 225 s each on 16 vCPUs (AMD EPYC, Intel Xeon).", "r²SCAN relaxation, 20 runs (81 to 162 atoms): 54 to 479 s each on 8 vCPUs (AMD EPYC, Intel Xeon).", "r²SCAN single point, with a search for lower electronic states, in the DFT code, 4 runs (81 atoms): 194 to 610 s each on 8 vCPUs (AMD EPYC, Intel Xeon).", "PBEsol stresses of the perfect crystal, for its lattice, in the DFT code (3 atoms): 22 s on 16 vCPUs (AMD EPYC).", "PBEsol single point, with a search for lower electronic states, in the DFT code, 4 runs (81 atoms): 81 to 190 s each on 8 vCPUs (AMD EPYC, Intel Xeon).", "RPBE stresses of the perfect crystal, for its lattice, in the DFT code (3 atoms): 25 s on 16 vCPUs (AMD EPYC).", "RPBE single point, with a search for lower electronic states, in the DFT code, 4 runs (81 atoms): 119 to 165 s each on 8 vCPUs (AMD EPYC).", "r²SCAN single point, with a search for lower electronic states, in the DFT code, 4 runs (162 to 432 atoms): 28 to 51 s each on one H100.", "r²SCAN single point, with a search for lower electronic states, in the DFT code, 3 runs (162 atoms): 280 to 340 s each on 16 vCPUs (AMD EPYC, Intel Xeon).", "PBEsol single point, with a search for lower electronic states, in the DFT code, 4 runs (162 atoms): 14 to 22 s each on one H200.", "RPBE single point, with a search for lower electronic states, in the DFT code, 2 runs (162 atoms): 15 to 22 s each on one H200.", "RPBE single point, with a search for lower electronic states, in the DFT code, 5 runs (162 to 432 atoms): 19 to 31 s each on one H100.", "r²SCAN single point, with a search for lower electronic states, in the DFT code, 2 runs (162 atoms): 34 to 35 s each on one H200.", "r²SCAN relaxation, 4 runs (162 to 432 atoms): 11 to 20 s each on one H100.", "PBEsol single point, with a search for lower electronic states, in the DFT code, 3 runs (162 to 432 atoms): 21 to 29 s each on one H100."]}